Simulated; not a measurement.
{"material": "amorphous SiO₂/largely crystalline HfO₂ with an oxide layer of Ca", "family": "dipole layers between amorphous silica and largely crystalline hafnia", "design": {"dopant": "Ca", "codopant": null, "share": 50}, "added_cations_1e14_per_cm2": {"Ca": 7.26}, "method": "Learned potentials made this structure. NEP89 quenched the two films, and PET-MAD relaxed them, and then, with every mass set to 25 u, melted the middle of the stack at 5000 K, held it at 3200 K for 4.5 ps, cooled it to 1400 K in 9 ps and then to 100 K, and relaxed it. r²SCAN at 500 eV (PAW, Γ point, dipole correction) then relaxed it for up to 12 steps, towards 0.12 eV/Å. Atoms tagged 0 stayed where the potentials put them, and those tagged 2 moved as one body. The undoped stacks' and crystalline oxides' values were calculated beforehand in the DFT code, with the same PAW files. A threshold shift is the vacuum step of a blank, which is the same stack with a layer of HfO₂, less this stack's.", "check_against_measurements": "This method missed its check: for six elements, differences between mean shifts were 0.32 V off, where 0.25 was allowed and predicting no change gives 0.44. That supports a large change's direction, and not its size. The other quantities are unchecked. No measured shift was compared for Ca.", "limits": "There is no silicon channel, gate metal or fixed charge, and the layer was put at the interface by hand. The potentials have no explicit long-range electrostatics. PET-MAD's energies favour large dipoles more than r²SCAN's do, so it probably exaggerates differences between layers. The slab's free faces can set its gap. The melt's height is fixed by an assumed volume for each oxide, which the added thickness mostly repeats.", "note": "This is one small glass. Its step scatters from glass to glass by 0.6 to 1.2 V, depending on the layer, so only the mean of many is a prediction. A state's shares are as the DFT code divides it among the atoms, and another division would give other shares.", "zero_of_the_shifts": "The blank only adds HfO₂ to HfO₂, which should shift nothing, yet its vacuum step lies 0.26 ± 0.05 V from that of the stack with no layer, for an unknown cause. So the zero of these shifts is unsure by about that much, and those from the blank were mostly more negative than the measured ones.", "threshold_shift_of_all_cells_V": {"mean": -0.842, "standard_error": 0.079, "cells": 128, "mean_from_the_stack_with_no_layer": -0.578}, "r2SCAN": {"vacuum_step_hafnia_less_silica_eV": -0.826, "slab_gap_eV": 4.052, "highest_filled_state_shares": {"O": 0.94, "Si": 0.0, "Hf": 0.05, "Ca": 0.0}, "lowest_empty_state_shares": {"O": 0.4, "Si": 0.0, "Hf": 0.6, "Ca": 0.0}, "threshold_shift_V": -1.029, "largest_force_left_eV_per_angstrom": 0.096, "dopants": {"Ca": {"effective_coordination_number": 4.85, "oxygen_bond_angstrom": 2.334, "share_of_its_oxygens_on_Si": 0.7, "share_of_its_oxygens_on_Hf": 0.41}}, "Si_O_Si_bridges": 39, "oxygens_on_one_Si": 18, "O_O_bonds": 0}, "structure_from_the_learned_potentials": {"cell_angstrom": [10.5, 10.5, 29.0], "elements": "O O O O O O O O O O Si O O Si O Si O Si Si Si O O Si O Si Si O O O O O O O O O Si Si Si Si O O O O Si Si Si Si O O O O O O Si O Si Si Si O Si Si O O O Si O O O O O O O Hf O O Hf O O O Hf Hf O Hf O Hf Hf Hf Hf O Hf O O Hf O O O Hf Hf Hf O O O O O O O O O O O O Hf Hf O Hf Hf O O O Hf O O Hf O O O O O Hf O O O O O O Hf O O Hf O O O O Hf Ca O Ca Ca Ca Ca O O O Ca O Ca O Ca O O", "tags": "0000001010011001100101110011100000010111111100110101001010111010101111111112112222111122112121221122222111122212112212111111212121221221221122221111111111111111", "positions_angstrom": [[5.554, 1.892, 6.435], [6.562, 4.452, 5.926], [10.26, 9.547, 7.872], [0.335, 1.472, 8.991], [4.855, 10.169, 7.799], [3.696, 0.195, 5.458], [5.257, 2.304, 14.111], [0.95, 10.071, 5.545], [2.667, 1.3, 12.62], [6.982, 8.707, 7.9], [5.445, 3.518, 6.729], [4.22, 7.536, 13.223], [4.941, 1.322, 11.105], [2.313, 3.588, 6.362], [0.058, 5.784, 8.137], [3.523, 7.062, 9.663], [7.761, 2.286, 14.633], [0.138, 5.9, 6.523], [1.889, 1.726, 8.594], [5.565, 8.396, 13.503], [4.656, 7.613, 8.704], [2.377, 6.5, 8.68], [3.066, 5.085, 16.415], [7.889, 3.607, 9.791], [2.177, 0.62, 5.918], [10.296, 10.442, 9.2], [8.965, 5.047, 11.844], [3.499, 3.505, 11.661], [9.983, 2.677, 17.46], [8.821, 9.131, 5.841], [3.919, 3.954, 6.271], [5.776, 3.847, 8.319], [0.394, 7.495, 6.173], [2.238, 0.575, 7.527], [6.264, 9.827, 5.659], [5.848, 0.048, 11.439], [7.304, 8.705, 6.286], [3.438, 1.864, 11.356], [1.007, 5.994, 9.386], [1.329, 8.404, 12.547], [9.156, 2.408, 11.675], [6.558, 5.746, 10.323], [2.912, 8.291, 10.499], [2.637, 4.871, 11.42], [7.601, 5.665, 6.369], [6.919, 4.729, 9.123], [8.881, 0.778, 11.643], [6.847, 3.492, 12.296], [7.612, 5.646, 7.991], [3.799, 5.852, 10.731], [9.173, 5.46, 5.922], [9.832, 0.326, 12.827], [2.057, 3.175, 7.91], [10.387, 9.056, 6.329], [0.857, 9.774, 10.239], [5.102, 0.3, 6.315], [8.221, 3.729, 11.385], [5.566, 8.991, 8.665], [1.404, 4.747, 10.354], [1.364, 8.442, 10.961], [6.584, 3.216, 13.935], [7.103, 7.134, 5.832], [5.929, 8.758, 15.027], [1.957, 2.213, 5.496], [0.183, 5.324, 15.85], [1.336, 4.87, 6.012], [5.89, 9.498, 10.175], [10.249, 6.127, 17.219], [8.976, 0.08, 10.13], [0.414, 7.2, 10.348], [2.763, 1.663, 9.912], [7.308, 0.519, 11.916], [2.655, 5.091, 19.495], [9.008, 8.51, 15.701], [6.777, 6.779, 17.776], [1.326, 7.122, 22.009], [5.233, 6.992, 19.905], [8.527, 4.663, 19.183], [8.326, 5.757, 23.485], [10.077, 4.458, 23.114], [4.829, 1.873, 22.012], [4.829, 5.754, 23.481], [9.86, 3.096, 19.362], [2.572, 3.288, 18.42], [1.357, 1.823, 17.218], [10.049, 6.31, 19.28], [6.575, 9.706, 23.111], [6.579, 4.461, 23.112], [6.191, 1.414, 17.452], [6.694, 0.787, 19.254], [6.575, 8.234, 21.719], [3.454, 6.058, 15.223], [1.326, 1.872, 22.014], [0.681, 4.539, 19.455], [1.325, 8.562, 23.534], [8.324, 0.504, 23.489], [0.168, 8.285, 16.485], [10.428, 10.083, 19.323], [10.074, 9.708, 23.112], [3.077, 2.983, 21.728], [10.077, 2.984, 21.726], [8.323, 8.563, 23.531], [4.83, 3.314, 23.539], [3.226, 0.953, 17.731], [4.812, 1.638, 19.866], [4.616, 4.357, 19.605], [1.792, 8.795, 15.256], [4.823, 0.504, 23.484], [10.077, 8.233, 21.722], [3.076, 8.235, 21.722], [1.405, 6.795, 19.974], [8.326, 7.122, 22.007], [4.564, 2.882, 18.08], [9.524, 4.456, 15.221], [4.826, 7.122, 22.008], [3.078, 4.458, 23.114], [0.808, 1.597, 19.653], [1.327, 5.753, 23.482], [10.178, 8.243, 18.514], [6.686, 8.182, 19.138], [5.254, 9.66, 19.133], [1.762, 9.535, 19.638], [2.351, 7.238, 14.042], [3.025, 5.948, 17.768], [8.327, 3.315, 23.539], [8.011, 9.794, 19.095], [10.074, 5.705, 21.527], [6.534, 4.716, 14.546], [8.327, 1.871, 22.014], [8.277, 1.89, 19.906], [1.326, 3.311, 23.542], [3.069, 0.456, 21.528], [6.794, 7.494, 12.877], [3.076, 5.707, 21.528], [10.072, 0.455, 21.529], [3.442, 10.496, 19.434], [4.826, 8.562, 23.535], [6.574, 0.456, 21.528], [6.461, 5.297, 19.294], [6.261, 3.984, 17.842], [1.323, 0.503, 23.486], [6.578, 5.706, 21.524], [6.579, 2.984, 21.725], [3.075, 9.709, 23.112], [7.344, 6.989, 15.452], [2.211, 5.419, 12.846], [8.297, 6.986, 11.215], [7.965, 3.527, 16.57], [5.573, 5.604, 12.421], [6.251, 0.518, 15.224], [1.342, 1.794, 15.231], [5.279, 9.833, 12.765], [3.969, 3.732, 16.29], [1.314, 10.413, 13.753], [0.382, 10.494, 17.402], [9.909, 2.576, 13.985], [1.55, 4.444, 16.074], [3.136, 2.974, 14.236], [0.586, 6.631, 14.986], [8.207, 7.081, 19.971]]}, "structure_after_r2SCAN": {"cell_angstrom": [10.5, 10.5, 29.0], "elements": "O O O O O O O O O O Si O O Si O Si O Si Si Si O O Si O Si Si O O O O O O O O O Si Si Si Si O O O O Si Si Si Si O O O O O O Si O Si Si Si O Si Si O O O Si O O O O O O O Hf O O Hf O O O Hf Hf O Hf O Hf Hf Hf Hf O Hf O O Hf O O O Hf Hf Hf O O O O O O O O O O O O Hf Hf O Hf Hf O O O Hf O O Hf O O O O O Hf O O O O O O Hf O O Hf O O O O Hf Ca O Ca Ca Ca Ca O O O Ca O Ca O Ca O O", "tags": "0000001010011001100101110011100000010111111100110101001010111010101111111112112222111122112121221122222111122212112212111111212121221221221122221111111111111111", "positions_angstrom": [[5.554, 1.892, 6.435], [6.562, 4.452, 5.926], [10.26, 9.547, 7.872], [0.335, 1.472, 8.991], [4.855, 10.169, 7.799], [3.696, 0.195, 5.458], [5.116, 2.254, 13.954], [0.95, 10.071, 5.545], [2.644, 1.202, 12.536], [6.982, 8.707, 7.9], [5.445, 3.518, 6.729], [4.109, 7.422, 13.112], [4.967, 1.268, 11.082], [2.313, 3.588, 6.362], [0.058, 5.784, 8.137], [3.521, 7.029, 9.635], [7.557, 2.131, 14.7], [0.138, 5.9, 6.523], [1.889, 1.726, 8.594], [5.439, 8.273, 13.434], [4.656, 7.613, 8.704], [2.395, 6.439, 8.645], [3.033, 4.839, 16.284], [7.87, 3.587, 9.804], [2.177, 0.62, 5.918], [10.296, 10.442, 9.2], [8.965, 5.024, 11.775], [3.518, 3.439, 11.584], [9.789, 2.236, 17.234], [8.821, 9.131, 5.841], [3.919, 3.954, 6.271], [5.776, 3.847, 8.319], [0.394, 7.495, 6.173], [2.238, 0.575, 7.527], [6.264, 9.827, 5.659], [5.838, -0.018, 11.438], [7.304, 8.705, 6.286], [3.461, 1.8, 11.317], [1.027, 5.944, 9.364], [1.336, 8.256, 12.497], [9.13, 2.321, 11.718], [6.524, 5.734, 10.315], [2.897, 8.281, 10.425], [2.624, 4.784, 11.374], [7.601, 5.665, 6.369], [6.919, 4.729, 9.123], [8.856, 0.699, 11.611], [6.864, 3.436, 12.312], [7.612, 5.646, 7.991], [3.757, 5.816, 10.711], [9.173, 5.46, 5.922], [9.805, 0.141, 12.759], [2.057, 3.175, 7.91], [10.387, 9.056, 6.329], [0.816, 9.745, 10.263], [5.102, 0.3, 6.315], [8.238, 3.675, 11.401], [5.566, 8.991, 8.665], [1.396, 4.675, 10.307], [1.358, 8.388, 10.917], [6.486, 3.108, 13.922], [7.103, 7.134, 5.832], [5.731, 8.601, 14.976], [1.957, 2.213, 5.496], [0.147, 4.994, 15.593], [1.336, 4.87, 6.012], [5.906, 9.446, 10.178], [10.058, 5.579, 17.013], [8.942, 0.078, 10.077], [0.432, 7.153, 10.302], [2.797, 1.6, 9.873], [7.298, 0.41, 11.942], [2.411, 4.532, 19.314], [8.825, 8.135, 15.557], [6.569, 6.146, 17.605], [1.094, 6.515, 21.826], [5.001, 6.386, 19.73], [8.336, 4.144, 18.942], [8.094, 5.149, 23.302], [9.844, 3.85, 22.931], [4.596, 1.266, 21.829], [4.596, 5.146, 23.298], [9.598, 2.542, 19.154], [2.332, 2.774, 18.135], [1.162, 1.284, 17.145], [9.836, 5.763, 19.074], [6.342, 9.098, 22.928], [6.347, 3.853, 22.929], [5.79, 0.77, 17.294], [6.435, 0.214, 19.06], [6.342, 7.626, 21.536], [3.464, 5.934, 15.21], [1.093, 1.264, 21.83], [0.452, 3.963, 19.287], [1.093, 7.955, 23.351], [8.092, -0.103, 23.306], [-0.021, 7.948, 16.344], [10.156, 9.529, 19.195], [9.842, 9.1, 22.929], [2.845, 2.375, 21.545], [9.844, 2.376, 21.543], [8.091, 7.955, 23.348], [4.597, 2.706, 23.355], [2.986, 0.384, 17.597], [4.564, 1.057, 19.703], [4.367, 3.786, 19.387], [1.67, 8.576, 15.196], [4.59, -0.104, 23.301], [9.844, 7.626, 21.539], [2.844, 7.627, 21.539], [1.171, 6.228, 19.795], [8.093, 6.514, 21.824], [4.358, 2.326, 17.886], [9.55, 4.114, 14.889], [4.593, 6.514, 21.824], [2.845, 3.85, 22.931], [0.561, 1.055, 19.445], [1.095, 5.145, 23.299], [9.944, 7.708, 18.348], [6.444, 7.585, 18.97], [5.021, 9.061, 19.01], [1.497, 8.992, 19.49], [2.298, 7.059, 14.014], [2.809, 5.553, 17.696], [8.095, 2.707, 23.356], [7.746, 9.208, 18.923], [9.841, 5.097, 21.343], [6.479, 4.599, 14.568], [8.094, 1.263, 21.831], [8.055, 1.295, 19.718], [1.093, 2.704, 23.358], [2.836, -0.152, 21.344], [6.679, 7.375, 12.849], [2.844, 5.099, 21.345], [9.84, -0.152, 21.346], [3.212, 9.892, 19.266], [4.594, 7.954, 23.352], [6.341, -0.152, 21.345], [6.23, 4.694, 19.158], [6.185, 3.239, 17.824], [1.091, -0.105, 23.303], [6.346, 5.098, 21.341], [6.347, 2.377, 21.542], [2.842, 9.101, 22.929], [7.065, 6.782, 15.343], [2.196, 5.261, 12.82], [8.267, 6.954, 11.264], [7.932, 3.663, 16.48], [5.503, 5.465, 12.349], [6.038, 0.366, 15.071], [1.276, 1.428, 15.179], [5.218, 9.745, 12.733], [3.952, 3.501, 16.215], [1.355, 10.217, 13.643], [0.1, 9.973, 17.264], [9.735, 2.057, 14.176], [1.574, 4.206, 15.742], [2.952, 2.821, 14.174], [0.507, 6.395, 14.869], [7.977, 6.5, 19.788]]}, "run_times": ["melt and quench of 2 cells with the learned potential PET-MAD, 64 runs (160 atoms): 2,224 to 5,007 s each on 4 vCPUs (AMD EPYC, Intel Xeon).", "r²SCAN relaxation, 128 runs (160 atoms): 94 to 841 s each on 16 vCPUs (AMD EPYC, Intel Xeon).", "HSE06 single point, 4 runs (160 atoms): 440 to 697 s each on 16 vCPUs (AMD EPYC, Intel Xeon)."]}